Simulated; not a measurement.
{"formula": "Th2OsZn", "space_group": "P2_1/m", "property": "Mössbauer parameters", "of": {"nucleus": "189Os"}, "method": {"name": "r²SCAN", "program": "dft", "known_error": "These runs use's own PAW data, which differ from the ground state's."}, "notes": ["The parameters are for atoms at rest. Velocities are for the γ ray of 36.2 keV. The coupling is eQVzz, for the ground level's tabulated quadrupole moment Q of +860 mb (Stone, IAEA, INDC(NDS)-0833, 2021).", "The isomer shift is against a source of ¹⁸⁹Ir, from the density at the nucleus by a straight line that is fitted to the measured shifts of 5 sites. So few sites, none of them in an alloy, make the known error itself unsure, and three of them are complex ions, which we calculated in salts of our own choice. We haven't compared this nucleus's calculated couplings with measured ones.", "Spin–orbit coupling is left out, which can move the gradients at and beside Th and Os. In our tests it moved some heavy elements' by next to nothing, and Bi's in Bi₂Se₃ by over half.", "Where the asymmetry is near 1, the signs and Vzz's axis say little."], "values": {"sites": {"Os": {"isomer_shift_mm_per_s": -2.15, "quadrupole_coupling_mm_per_s": 17.83, "Vzz_1e21_V_per_m2": 25.0, "asymmetry": 0.95, "Vzz_axis": "along c"}}}, "structure": {"cell": {"a": 6.067, "b": 4.276, "c": 8.058, "beta": 110.7}, "sites": [["Th", "2e", 0.2229, 0.25, 0.4486], ["Th", "2e", 0.2251, 0.25, 0.9171], ["Os", "2e", 0.6831, 0.25, 0.2861], ["Zn", "2e", 0.6505, 0.25, 0.7884]], "relaxed_in": "r²SCAN", "starting_structure": "a calculated one from the Open Quantum Materials Database"}, "ground_state": {"method": "r²SCAN", "program": "dft", "energy_above_hull_meV_per_atom": 36, "magnetic_order": "none"}, "notes_on_the_results": {"notes": ["By Löwdin's projections in the DFT code, Os's d orbitals hold 7.13 electrons, and dxy + dx²−y² − (dxz + dyz)/2 − dz² is 0.00, with z along the axis of Vzz. These counts move charge from anions to cations, so they compare only between sites with like neighbours, and to about 0.03 electron. A positive imbalance makes Vzz more positive, but uneven p orbitals, which aren't counted, often outweigh it."]}, "run_times": {"this_property": ["r²SCAN single point with electric field gradients (8 atoms, 2,112 k-points): 2.3 min on 16 vCPUs (Intel Xeon).", "r²SCAN single point with electric field gradients on a coarser k-mesh as a check (8 atoms, 972 k-points): 62 s on 4 vCPUs (Intel Xeon).", "r²SCAN single point (8 atoms, 480 k-points): 19 s on 16 vCPUs (Intel Xeon).", "Together these used 45 vCPU-minutes."]}}